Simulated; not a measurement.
{"formula": "Cu2ZnGeSe4", "space_group": "I-4", "property": "effective masses", "method": {"name": "r²SCAN without spin–orbit coupling or phonons, as the bare bands' conductivity masses, averaged over each edge's carriers at 300 K", "program": "The DFT code and BoltzTraP2 26.3.1"}, "notes": ["A carrier's mass is the harmonic mean over directions.", "The distance to the next band is the least at one k-point, among the states within 0.1 eV of the edge.", "A density-of-states mass gives the effective density of states at 300 K, and can lie under the conductivity mass where a band isn't parabolic.", "The remaining notes are on the crystal's structure and ground state.", "r²SCAN puts Cu's and Ag's filled d levels too high, so such a compound's gap is typically 0.6 to 1.1 eV too narrow, and can close."], "caution": "Some of these results are doubtful; see the notes after them.", "values": {"electron_mass_mₑ": 0.08, "electron_masses_by_direction_mₑ": {"in the ab plane": 0.084, "along c": 0.074}, "electron_density_of_states_mass_mₑ": 0.069, "effective_density_of_conduction_states_at_300_K_per_cm3": 4.6e+17, "conduction_bottom_at": "Γ", "distance_to_the_next_conduction_band_eV": 1.53, "hole_mass_mₑ": 0.61, "hole_masses_by_direction_mₑ": {"in the ab plane": 0.66, "along c": 0.52}, "hole_density_of_states_mass_mₑ": 0.82, "effective_density_of_valence_states_at_300_K_per_cm3": 1.9e+19, "valence_top_at": "Γ", "distance_to_the_next_valence_band_eV": 0.0}, "structure": {"cell": {"a": 5.599, "c": 11.109}, "sites": [["Cu", "2a", 0, 0, 0], ["Cu", "2c", 0, 0.5, 0.25], ["Zn", "2b", 0, 0, 0.5], ["Ge", "2d", 0, 0.5, 0.75], ["Se", "8g", 0.2462, 0.2452, 0.1256]], "relaxed_in": "r²SCAN", "starting_structure": "a calculated one from the Open Quantum Materials Database"}, "ground_state": {"method": "r²SCAN", "program": "dft", "energy_above_hull_meV_per_atom": 3, "magnetic_order": "none"}, "notes_on_the_results": {"notes": ["The gap of these bands, 0.31 eV, is well under HSE06's with spin–orbit coupling, 0.98, so a light band's mass is probably too light."], "on_the_method": {"known_error": "These bands' gap is far from HSE06's, which our tests don't cover, and a light band's mass can then be off by a factor of two or more."}}, "run_times": {"this_property": ["r²SCAN single point with band energies (8 atoms, 128 k-points, bands at 49 k-points): 14 s on 4 vCPUs (AMD EPYC).", "r²SCAN single point with band energies, 5 runs (8 atoms, 128 k-points): from 12 s (bands at 320 k-points) to 18 s (bands at 233 k-points) on 16 vCPUs (AMD EPYC), summing to 71 s.", "BoltzTraP2, band interpolation and Boltzmann transport (8 atoms, 4 bands, 775 irreducible k-points): 27 s on 4 vCPUs (AMD EPYC).", "Together these used 22 vCPU-minutes."]}}